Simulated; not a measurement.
{"formula": "BaCu8P4", "space_group": "I4/m", "property": "pair of antisites", "of": {"defect": "Ba and Cu on each other's sites", "ends_as": "another defect, in which an exchanged atom lies far from the site that it was given", "charge": 0}, "method": {"name": "r²SCAN supercell, relaxed in a fixed cell", "program": "dft", "known_error": "It wasn't checked against measurement; in our tests larger cells changed it by up to 0.52 eV, and may change it by more where the two atoms aren't neighbours or leave their sites."}, "notes": ["Two nearby atoms of unlike elements, from among Ba and Cu, were exchanged in a supercell of 65 atoms that repeats every 10.1 Å, and all atoms were relaxed in the fixed cell.", "An element's sites are numbered in the order in which the structure lists them."], "caution": "Some of these results are doubtful; see the notes after them.", "values": {"energy_to_exchange_two_nearby_atoms_eV": 4.08}, "structure": {"cell": {"a": 10.145, "c": 3.835}, "sites": [["Ba", "2a", 0, 0, 0], ["Cu", "8h", 0.0128, 0.3664, 0], ["Cu", "8h", 0.2286, 0.6604, 0], ["P", "8h", 0.233, 0.4235, 0]], "relaxed_in": "r²SCAN", "starting_structure": "a measured one from the Crystallography Open Database"}, "ground_state": {"method": "r²SCAN", "program": "dft", "energy_above_hull_meV_per_atom": 0, "magnetic_order": "none"}, "notes_on_the_results": {"notes": ["The cheapest pair that stays exchanged is Ba–Cu1 (5.34 Å), whose exchange takes 4.08 eV.", "The exchanged Cu ends 1.8 Å and the exchanged Ba ends 1.3 Å from the site that it was given, so the energy is that of what the swap turns into, and not of a plain pair of antisites. The distances that shorten by 0.4 Å or more, to under 3.6 Å, are 1 Ba–Cu from 3.84 to 3.10 Å, 2 Ba–Cu from 3.72 to 3.26 Å, 1 Cu–P from 5.53 to 2.23 Å, 1 Cu–Cu from 4.04 to 2.48 Å, 2 Cu–P from 3.41 to 2.29 Å, 1 Cu–P from 4.45 to 2.31 Å and 25 more, which may include new bonds. In all, 6 Cu, 1 Ba and 1 P move by 0.8 to 3.1 Å.", "One P lies 5.7 Å away, about as far as the supercell reaches, yet its bond to one Cu, which is 4.0 Å from the defect, goes from 2.40 to 2.30 Å. So the distortion may be that of the defect and its copies together, and a lone one's may differ. A learned potential (PET-OMat) gave DFT its first guesses. It also pushed the atoms around this pair to look for other minima, and the lowest that it reached in that way led DFT to the form that counts. Also relaxed: Ba–Cu1 (5.34 Å) from its first guess, 0.70 eV higher; Ba–Cu2 (4.15 Å) from a pushed guess, 0.92 eV higher; Ba–Cu2 (4.15 Å) from its first guess, 1.10 eV higher. Part of that comparison is only on the relaxation's coarser k-points. Ba–Cu1 (3.72 Å) and Ba–Cu2 (3.73 Å) don't count, since on relaxing one of the two atoms goes back to its own site. But the exchange of Ba–Cu1 (3.72 Å) then leaves another defect, with an atom of Cu 1.4 Å from the nearest Cu site. That takes only about 1.5 eV, on the relaxation's k-points and with no further check, so the crystal may disorder more easily than its swap suggests. Further pairs were relaxed only with that potential, which can't rule out Ba–Cu1 (5.47 Å) and another Ba–Cu1 (5.47 Å)."]}, "run_times": {"this_property": ["The learned potential PET-OMat, relaxations of a supercell with an antisite pair, 2 runs (65 atoms, 3 defect positions): 55 s to 2.0 min each on 16 vCPUs.", "r²SCAN relaxation in a fixed cell, 8 runs (65 atoms, 16 k-points): from 31 s (5 steps) to 4.3 min (8 steps) on 16 vCPUs, summing to 17 min.", "r²SCAN single point, 15 runs: from 35 s (13 atoms, 720 k-points) to 18 min (65 atoms, 144 k-points) on 16 vCPUs, summing to 44 min.", "r²SCAN single point (13 atoms, 80 k-points): 12 s on 4 vCPUs (Intel Xeon).", "Together these used 17 vCPU-hours.", "Its runs, timed or not, include those on the perfect crystal."]}}